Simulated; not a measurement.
{"material": "amorphous SiO₂/largely crystalline HfO₂ with an oxide layer of 50% Mo and 50% Yb", "family": "dipole layers between amorphous silica and largely crystalline hafnia", "design": {"dopant": "Yb", "codopant": "Mo", "share": 50}, "added_cations_1e14_per_cm2": {"Mo": 3.63, "Yb": 3.63}, "method": "Learned potentials made this structure. NEP89 quenched the two films, and PET-MAD relaxed them, and then, with every mass set to 25 u, melted the middle of the stack at 5000 K, held it at 3200 K for 4.5 ps, cooled it to 1400 K in 9 ps and then to 100 K, and relaxed it. r²SCAN in VASP at 420 eV (PAW, Γ point, dipole correction) then relaxed it for up to 12 steps, towards 0.12 eV/Å. Atoms tagged 0 stayed where the potentials put them, and those tagged 2 moved as one body. A threshold shift is the vacuum step of a blank, which is the same stack with a layer of HfO₂, less this stack's. The learned potential is poor for open 4f shells, so it melted Lu in place of Yb, and only the DFT relaxation tells the two apart. There Yb is trivalent, with its 4f electrons held in the core, so their levels are left out of the gap. Our DFT code has no PAW file of Eu, Gd or Yb with 4f in the core, so VASP calculated these cells. The undoped ones are our DFT code's.", "check_against_measurements": "This method missed its check: for six elements, differences between mean shifts were 0.32 V off, where 0.25 was allowed and predicting no change gives 0.44. That supports a large change's direction, and not its size. The other quantities are unchecked. No measured shift was compared for Mo. No measured shift was compared for Yb.", "limits": "There is no silicon channel, gate metal or fixed charge, and the layer was put at the interface by hand. The potentials have no explicit long-range electrostatics. PET-MAD's energies favour large dipoles more than r²SCAN's do, so it probably exaggerates differences between layers. The slab's free faces can set its gap. The melt's height is fixed by an assumed volume for each oxide, which the added thickness mostly repeats.", "note": "This is one small glass. Its step scatters from glass to glass by 0.6 to 1.2 V, depending on the layer, so only the mean of many is a prediction. A state's shares are of its weight inside VASP's PAW spheres, and another division would give other shares.", "zero_of_the_shifts": "The blank only adds HfO₂ to HfO₂, which should shift nothing, yet its vacuum step lies 0.26 ± 0.05 V from that of the stack with no layer, for an unknown cause. So the zero of these shifts is unsure by about that much, and those from the blank were mostly more negative than the measured ones. This layer's mean shift is negative from the blank and positive from the stack with no layer, so the calculation doesn't show which way it moves a threshold.", "threshold_shift_of_all_cells_V": {"mean": -0.118, "standard_error": 0.078, "cells": 128, "mean_from_the_stack_with_no_layer": 0.147}, "r2SCAN": {"vacuum_step_hafnia_less_silica_eV": -1.751, "slab_gap_eV": 3.334, "highest_filled_state_shares": {"O": 0.92, "Si": 0.0, "Hf": 0.07, "Yb": 0.01, "Mo": 0.0}, "lowest_empty_state_shares": {"O": 0.25, "Si": 0.0, "Hf": 0.03, "Yb": 0.04, "Mo": 0.69}, "threshold_shift_V": -0.252, "largest_force_left_eV_per_angstrom": 0.104, "dopants": {"Mo": {"effective_coordination_number": 3.99, "oxygen_bond_angstrom": 1.789, "share_of_its_oxygens_on_Si": 0.06, "share_of_its_oxygens_on_Hf": 0.31}, "Yb": {"effective_coordination_number": 6.04, "oxygen_bond_angstrom": 2.22, "share_of_its_oxygens_on_Si": 0.05, "share_of_its_oxygens_on_Hf": 0.52}}, "Si_O_Si_bridges": 47, "oxygens_on_one_Si": 2, "O_O_bonds": 0}, "structure_from_the_learned_potentials": {"cell_angstrom": [10.5, 10.5, 31.0], "elements": "O O Si O Si Si Si O O O O Si O O O O O O O Si O Si O Si O Si Si O O Si O Si O O O O O Si O O Si O Si Si O O Si O O O O Si Si O O O Si O Si O O O O O O O O Si O Si Si O Hf O O Hf O Hf O O Hf O Hf O O O O O Hf Hf O O Hf O O O O Hf O O Hf O O O O O O O Hf Hf O O O O Hf O Hf O Hf Hf O O Hf Hf Hf O O Hf O O Hf O Hf O O O O Hf O Hf O O O O O O Yb O Yb O O O O O O O O O Mo O O O Mo Yb O Mo Yb O O Mo", "tags": "01110001101101101001010101101101101111000100010111111011000110001001110122111111122221211221121121211211112212212122222112221121222221112211212111111111111111111111111111", "positions_angstrom": [[1.367, 3.552, 9.421], [1.407, 4.976, 11.785], [6.776, 5.011, 9.927], [4.839, 4.539, 12.954], [2.68, 0.043, 7.626], [1.785, 3.06, 7.925], [7.221, 2.867, 6.31], [4.354, 9.794, 13.358], [8.875, 8.736, 11.178], [1.906, 1.447, 7.858], [6.304, 9.005, 11.691], [4.866, 8.648, 12.33], [5.672, 4.278, 9.013], [10.165, 9.042, 14.059], [5.032, 7.201, 13.075], [3.459, 10.0, 8.972], [2.944, 3.008, 13.613], [0.466, 3.497, 7.0], [2.461, 7.602, 8.952], [1.434, 2.468, 13.438], [6.526, 1.433, 5.909], [0.697, 7.846, 13.657], [8.234, 2.994, 7.662], [7.566, 9.696, 10.973], [9.153, 5.465, 6.932], [5.714, 5.854, 12.512], [7.713, 1.217, 13.22], [6.089, 9.77, 7.143], [7.775, 0.642, 11.687], [4.952, 0.724, 13.904], [8.081, 5.749, 9.25], [10.462, 9.115, 11.214], [1.161, 2.429, 11.827], [5.876, 3.805, 6.523], [8.276, 0.526, 17.735], [0.884, 8.041, 12.044], [5.91, 6.02, 10.899], [1.823, 3.628, 10.945], [10.291, 7.312, 8.245], [7.688, 7.738, 7.72], [4.943, 3.433, 7.834], [4.704, 2.698, 18.069], [8.811, 6.591, 8.053], [9.366, 3.856, 6.78], [3.839, 0.305, 6.478], [3.801, 8.466, 11.116], [5.399, 0.698, 6.875], [3.444, 3.43, 11.022], [9.419, 4.595, 12.252], [7.165, 5.455, 13.123], [1.884, 8.121, 14.753], [0.286, 4.948, 12.987], [7.894, 4.165, 12.434], [5.242, 8.067, 8.933], [7.334, 3.882, 10.943], [0.546, 3.706, 14.036], [3.756, 8.474, 9.504], [8.5, 3.417, 5.39], [6.584, 8.789, 8.31], [4.918, 1.802, 12.616], [0.226, 6.318, 13.816], [1.533, 9.385, 7.33], [3.312, 3.668, 7.623], [7.314, 9.8, 9.359], [6.552, 0.492, 14.059], [0.505, 9.265, 9.722], [5.182, 1.82, 8.065], [10.379, 0.098, 13.608], [7.608, 2.83, 13.274], [4.099, 3.181, 12.483], [1.046, 8.33, 8.508], [0.077, 0.016, 11.997], [8.465, 9.549, 24.075], [4.967, 0.485, 25.602], [8.628, 7.854, 18.279], [1.616, 8.815, 20.23], [1.426, 1.875, 21.616], [4.961, 3.458, 20.03], [1.537, 9.919, 21.928], [6.657, 4.76, 20.097], [10.117, 0.989, 21.604], [10.212, 5.417, 23.794], [1.46, 4.298, 24.079], [3.215, 0.161, 23.791], [3.213, 5.409, 23.784], [1.5, 9.886, 18.448], [10.215, 0.166, 23.783], [8.211, 5.322, 17.749], [1.587, 3.374, 20.084], [6.714, 6.885, 25.176], [1.462, 0.483, 25.604], [3.322, 4.722, 19.979], [9.967, 6.321, 18.209], [1.46, 2.926, 25.554], [10.028, 10.277, 19.99], [8.259, 7.212, 21.306], [4.959, 2.927, 25.557], [8.429, 3.61, 20.292], [3.212, 2.883, 23.597], [8.461, 4.684, 22.039], [6.746, 0.593, 21.657], [8.461, 5.737, 25.61], [1.527, 7.126, 21.82], [3.251, 2.219, 20.08], [1.28, 4.635, 21.775], [4.976, 9.973, 22.021], [10.213, 8.14, 23.597], [6.713, 8.138, 23.593], [6.655, 5.978, 21.702], [10.214, 6.887, 25.182], [4.964, 5.736, 25.599], [4.936, 4.652, 21.99], [10.215, 2.89, 23.596], [8.313, 1.974, 21.575], [3.214, 6.882, 25.172], [3.214, 8.135, 23.588], [10.215, 1.634, 25.177], [6.715, 0.166, 23.786], [6.714, 1.632, 25.181], [3.305, 0.893, 21.647], [8.546, 9.946, 22.029], [8.465, 0.484, 25.603], [1.464, 9.549, 24.075], [3.214, 1.632, 25.182], [10.25, 6.222, 21.634], [5.24, 1.927, 21.37], [8.463, 8.179, 25.549], [3.259, 6.134, 21.426], [4.963, 8.177, 25.546], [8.466, 2.925, 25.551], [4.963, 4.294, 24.078], [6.714, 5.413, 23.787], [8.464, 4.301, 24.081], [3.109, 7.554, 19.905], [6.68, 2.337, 16.333], [6.868, 9.855, 20.083], [1.466, 8.177, 25.548], [4.965, 9.548, 24.075], [5.09, 7.156, 21.458], [8.61, 8.772, 20.029], [1.466, 5.736, 25.605], [1.146, 1.027, 14.085], [6.709, 2.887, 23.6], [9.687, 5.205, 19.957], [9.069, 0.894, 14.021], [5.547, 5.197, 16.696], [4.637, 3.344, 16.06], [0.538, 10.187, 16.224], [3.316, 0.856, 18.171], [3.405, 10.198, 20.028], [5.951, 7.297, 18.649], [10.198, 2.596, 16.578], [2.523, 3.819, 16.098], [7.064, 7.37, 15.987], [3.326, 9.448, 16.779], [0.002, 5.34, 16.376], [4.327, 1.362, 15.225], [6.991, 2.384, 19.313], [0.901, 3.866, 16.819], [1.037, 4.689, 18.502], [10.47, 7.601, 19.983], [1.647, 2.249, 18.146], [6.732, 1.361, 17.769], [4.984, 8.692, 19.959], [1.08, 7.494, 17.418], [1.698, 8.893, 16.498], [10.443, 0.889, 18.027], [10.119, 2.476, 19.878], [5.454, 0.141, 17.926], [6.75, 6.379, 17.31]]}, "structure_after_r2SCAN": {"cell_angstrom": [10.5, 10.5, 31.0], "elements": "O O Si O Si Si Si O O O O Si O O O O O O O Si O Si O Si O Si Si O O Si O Si O O O O O Si O O Si O Si Si O O Si O O O O Si Si O O O Si O Si O O O O O O O O Si O Si Si O Hf O O Hf O Hf O O Hf O Hf O O O O O Hf Hf O O Hf O O O O Hf O O Hf O O O O O O O Hf Hf O O O O Hf O Hf O Hf Hf O O Hf Hf Hf O O Hf O O Hf O Hf O O O O Hf O Hf O O O O O O Yb O Yb O O O O O O O O O Mo O O O Mo Yb O Mo Yb O O Mo", "tags": "01110001101101101001010101101101101111000100010111111011000110001001110122111111122221211221121121211211112212212122222112221121222221112211212111111111111111111111111111", "positions_angstrom": [[1.367, 3.552, 9.421], [1.474, 4.887, 11.807], [6.791, 4.992, 9.928], [4.851, 4.495, 12.898], [2.68, 0.043, 7.626], [1.785, 3.06, 7.925], [7.221, 2.867, 6.31], [4.42, 9.769, 13.371], [8.897, 8.692, 11.17], [1.906, 1.447, 7.858], [6.335, 8.997, 11.681], [4.905, 8.624, 12.323], [5.672, 4.278, 9.013], [10.333, 8.962, 14.151], [5.065, 7.172, 13.061], [3.459, 10.0, 8.972], [2.997, 2.868, 13.582], [0.466, 3.497, 7.0], [2.461, 7.602, 8.952], [1.484, 2.37, 13.411], [6.526, 1.433, 5.909], [0.808, 7.746, 13.671], [8.234, 2.994, 7.662], [7.603, 9.673, 10.962], [9.153, 5.465, 6.932], [5.732, 5.812, 12.507], [7.845, 1.167, 13.192], [6.089, 9.77, 7.143], [7.884, 0.616, 11.654], [5.098, 0.66, 13.91], [8.081, 5.749, 9.25], [10.49, 9.04, 11.221], [1.183, 2.336, 11.8], [5.876, 3.805, 6.523], [8.928, 0.245, 17.717], [0.886, 7.935, 12.042], [5.934, 6.0, 10.898], [1.861, 3.546, 10.943], [10.291, 7.312, 8.245], [7.688, 7.738, 7.72], [4.943, 3.433, 7.834], [5.395, 2.43, 18.131], [8.811, 6.591, 8.053], [9.366, 3.856, 6.78], [3.839, 0.305, 6.478], [3.821, 8.472, 11.118], [5.399, 0.698, 6.875], [3.48, 3.303, 11.006], [9.468, 4.582, 12.271], [7.181, 5.403, 13.12], [2.099, 7.958, 14.674], [0.354, 4.867, 13.012], [7.947, 4.135, 12.43], [5.242, 8.067, 8.933], [7.372, 3.866, 10.94], [0.611, 3.602, 14.021], [3.756, 8.474, 9.504], [8.5, 3.417, 5.39], [6.584, 8.789, 8.31], [5.043, 1.772, 12.654], [0.315, 6.229, 13.866], [1.533, 9.385, 7.33], [3.312, 3.668, 7.623], [7.314, 9.8, 9.359], [6.694, 0.394, 13.993], [0.505, 9.265, 9.722], [5.182, 1.82, 8.065], [10.494, 0.0, 13.647], [7.706, 2.781, 13.268], [4.149, 3.104, 12.48], [1.046, 8.33, 8.508], [0.158, -0.09, 12.037], [9.159, 9.091, 24.087], [5.661, 0.027, 25.614], [9.258, 7.513, 18.398], [2.3, 8.504, 20.163], [2.129, 1.433, 21.628], [5.656, 3.091, 20.102], [2.258, 9.466, 21.931], [7.351, 4.397, 20.151], [10.796, 0.619, 21.654], [10.906, 4.959, 23.805], [2.154, 3.84, 24.091], [3.909, -0.297, 23.802], [3.907, 4.951, 23.796], [2.182, 9.65, 18.451], [10.909, -0.292, 23.794], [8.876, 5.067, 17.718], [2.295, 2.997, 20.153], [7.408, 6.427, 25.187], [2.156, 0.025, 25.615], [4.01, 4.353, 20.072], [10.615, 6.012, 18.278], [2.154, 2.467, 25.565], [10.715, 9.923, 20.031], [8.964, 6.82, 21.395], [5.653, 2.469, 25.569], [9.112, 3.239, 20.33], [3.906, 2.425, 23.609], [9.146, 4.263, 22.08], [7.434, 0.186, 21.707], [9.155, 5.279, 25.621], [2.231, 6.649, 21.876], [3.966, 1.861, 20.15], [1.878, 4.164, 21.828], [5.662, 9.569, 22.044], [10.907, 7.682, 23.608], [7.407, 7.68, 23.604], [7.369, 5.589, 21.756], [10.908, 6.429, 25.193], [5.658, 5.278, 25.61], [5.646, 4.271, 22.034], [10.909, 2.432, 23.607], [8.986, 1.565, 21.587], [3.908, 6.424, 25.184], [3.908, 7.676, 23.6], [10.909, 1.175, 25.189], [7.409, -0.292, 23.797], [7.408, 1.173, 25.192], [4.01, 0.476, 21.65], [9.246, 9.551, 22.071], [9.159, 0.026, 25.615], [2.158, 9.09, 24.086], [3.908, 1.174, 25.193], [10.959, 5.806, 21.679], [5.964, 1.518, 21.381], [9.157, 7.721, 25.56], [3.994, 5.806, 21.46], [5.657, 7.719, 25.558], [9.16, 2.467, 25.562], [5.657, 3.836, 24.09], [7.408, 4.955, 23.799], [9.158, 3.842, 24.092], [3.782, 7.218, 19.958], [7.265, 2.002, 16.312], [7.574, 9.459, 20.136], [2.16, 7.719, 25.559], [5.659, 9.09, 24.086], [5.836, 6.772, 21.392], [9.326, 8.402, 20.146], [2.16, 5.278, 25.616], [1.255, 0.932, 14.094], [7.403, 2.429, 23.611], [10.285, 4.87, 19.984], [9.187, 0.829, 14.01], [6.287, 5.0, 16.531], [5.309, 3.143, 16.16], [0.995, 9.941, 16.287], [3.987, 0.529, 18.12], [4.1, 9.845, 20.0], [6.534, 7.046, 18.485], [10.897, 2.347, 16.684], [3.194, 3.65, 16.158], [7.908, 7.164, 15.928], [3.832, 9.224, 16.617], [0.712, 5.078, 16.49], [4.61, 1.269, 15.308], [7.688, 2.063, 19.317], [1.611, 3.612, 16.955], [1.722, 4.408, 18.644], [11.169, 7.249, 20.066], [2.35, 1.972, 18.212], [7.376, 1.059, 17.775], [5.678, 8.342, 19.921], [1.668, 7.28, 17.475], [2.186, 8.66, 16.449], [11.086, 0.634, 18.105], [10.813, 2.122, 19.943], [6.1, -0.176, 17.959], [7.472, 6.163, 17.217]]}, "run_times": ["melt and quench of 2 cells with the learned potential PET-MAD, 64 runs (170 atoms): 2,215 to 4,688 s each on 4 vCPUs (AMD EPYC, Intel Xeon).", "r²SCAN relaxation in VASP, 128 runs (170 atoms): 1,305 to 7,396 s each on 16 vCPUs (AMD EPYC, Intel Xeon).", "HSE06 single point in VASP, 4 runs (170 atoms): 1,923 to 3,424 s each on 16 vCPUs (AMD EPYC, Intel Xeon)."]}